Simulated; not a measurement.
{"material": "monolayer HfS₂ on Mo(110)", "family": "contacts to monolayer semiconductors", "design": {"channel": "HfS2", "contact": "Mo", "face": null}, "system": "monolayer HfS₂ on Mo(110)", "channel": "HfS₂", "contact": "Mo", "contact_structure": "bcc", "contact_face": "(110)", "method": "One unstrained sheet on a slab of the contact, relaxed in r²SCAN+rVV10 by our DFT code, with 0.1 eV of Gaussian smearing, from a structure that the learned potential PET-MAD had chosen and relaxed. The free sheet's HSE06 band edges, with spin–orbit shifts from r²SCAN in VASP, are placed by the electrostatic potential at the sheet's innermost atoms. The values are the cells' weighted mean.", "check_against_measurements": {"summary": "Against published spectra of 18 monolayers on clean conductors (such as those of Bruix et al.), hole barriers were 0.20 eV off (root mean square, and 0.64 at worst), and the change from one channel to another 0.13 eV off, while three monolayer transistors' electron barriers (Xing et al. and Liu et al.) were 0.16 to 0.63 eV under the calculated ones. The change from one contact to another is much less sure: in those spectra it was 0.23 eV off, no better than predicting no change (0.20), and in devices, mostly of thicker flakes that were calculated as one sheet, it was 0.34 eV off against 0.42, a gain that rests on one laboratory's series, with only 5 of 14 large calculated changes measured at half their size or more. One more measured contact gave no result, as its relaxation didn't settle. A later comparison, with one spectrum each of MoSSe, WSSe, PtTe₂, phosphorene, arsenene and PbI₂ (such as that of Sakano et al.), was worse: their hole barriers were 0.38 eV off (0.73 for phosphorene), and a change of channel 0.41 eV, against 0.73 for predicting none. Beyond those, only the dichalcogenides of Mo and W, PtSe₂, InSe and GaSe were compared. The other properties, the metallic compounds and most of the other contacts weren't.", "properties": {"electron barrier": {"bar": "missed, with an error of 0.23 eV in a change of contact in spectra, against 0.20 for predicting no change, though it met the bar in devices and, over all the spectra, for a change of channel", "least_change_taken_as_resolved": "0.45 eV"}, "hole barrier": {"bar": "missed, with an error of 0.23 eV in a change of contact in spectra, against 0.20 for predicting no change, though it met the bar in devices and, over all the spectra, for a change of channel", "least_change_taken_as_resolved": "0.45 eV"}}, "failed": {"a barrier's change between two contacts, against spectra": "an error in a change of 0.23 eV, against a bar of 0.40 and 0.20 for predicting no change, though it beat that against devices"}}, "limits": "This is an ideal, clean and static contact to an undoped sheet, unlike a metal that is evaporated straight onto one. The free sheet's edges are moved rigidly, which leaves out the contact's screening of the gap and the mixing of their states. Barriers read from transistors can be far lower. Only pure Fe, Co and Ni have spin, and no charge density wave is looked for, though a contact's free top layer can relax into one. The sheet can shift one thin slab's work function by up to about 0.3 eV.", "caution": "Some of these results are doubtful; see the notes after them.", "definitions": "The electron barrier is the sheet's conduction edge less the Fermi level, and the hole barrier the Fermi level less its valence edge. The spacing is between the two facing planes of atoms. The work of separation parts the two without letting either relax.", "free_sheet": {"structure": "1T", "lattice_A": [3.633, 3.633], "ionisation_energy_eV": 6.946, "electron_affinity_eV": 4.893}, "values": {"electron_barrier_eV": 0.443, "hole_barrier_eV": 1.61, "work_function_of_slab_underside_eV": 4.615, "vacuum_level_change_on_adding_sheet_eV": 0.268, "rigid_work_of_separation_J_per_m2": 2.277, "spacing_between_outer_planes_A": 2.041}, "cells": [{"contact_thickness": "4 planes", "contact_strains": [0.0215, 0.0009], "area_A2": 57.16, "weight": 0.5, "values": {"electron_barrier_eV": 0.445, "hole_barrier_eV": 1.609, "work_function_of_slab_underside_eV": 4.593, "vacuum_level_change_on_adding_sheet_eV": 0.293, "rigid_work_of_separation_J_per_m2": 2.311, "spacing_between_outer_planes_A": 2.038}, "largest_force_eV_per_A": 0.015, "structure_from_learned_potential": {"cell_A": [[0.0, 6.293, 0.0], [-9.083, -3.146, 0.0], [0.0, 0.0, 25.685]], "symbols": ["Hf", "S", "S", "Hf", "S", "S", "Hf", "S", "S", "Hf", "S", "S", "Hf", "S", "S", "Mo", "Mo", "Mo", "Mo", "Mo", "Mo", "Mo", "Mo", "Mo", "Mo", "Mo", "Mo", "Mo", "Mo", "Mo", "Mo", "Mo", "Mo", "Mo", "Mo", "Mo", "Mo", "Mo", "Mo", "Mo", "Mo", "Mo", "Mo", "Mo", "Mo", "Mo", "Mo"], "positions_A": [[-7.662, 0.56, 16.558], [-7.57, 2.514, 18.167], [-5.518, 1.482, 15.391], [-4.066, 0.495, 17.213], [-4.272, 2.687, 18.406], [-2.266, 1.591, 15.817], [-5.963, 3.711, 16.56], [-6.049, 5.664, 18.166], [-3.858, 4.742, 15.506], [-0.471, 0.495, 17.221], [-0.266, 2.688, 18.409], [0.976, 1.476, 15.392], [-2.269, 3.642, 17.288], [-2.271, 5.767, 18.686], [-0.684, 4.746, 15.507], [-6.753, -1.579, 13.441], [-4.538, 0.026, 13.53], [-6.872, 1.567, 13.44], [-0.009, 0.024, 13.525], [-2.272, 1.571, 13.421], [-4.599, 3.206, 13.546], [0.056, 3.207, 13.545], [-2.27, 4.698, 13.509], [-6.812, 3.146, 11.348], [-4.542, -1.573, 11.348], [-6.812, 0.0, 11.348], [-9.083, 1.573, 11.348], [-2.271, 0.0, 11.348], [-4.542, 1.573, 11.348], [-9.083, -1.573, 11.348], [-2.271, 3.146, 11.348], [-6.812, 1.573, 9.094], [-4.542, 3.146, 9.094], [-6.812, -1.573, 9.094], [-9.083, 0.0, 9.094], [-2.271, 4.72, 9.094], [-4.542, 0.0, 9.094], [-9.083, -3.146, 9.094], [-2.271, 1.573, 9.094], [-6.812, 0.0, 7.0], [-4.542, 1.573, 7.0], [-6.812, 3.146, 7.0], [-9.083, -1.573, 7.0], [-2.271, 3.146, 7.0], [-4.542, -1.573, 7.0], [-9.083, 1.573, 7.0], [-2.271, 0.0, 7.0]]}, "structure_after_dft": {"cell_A": [[0.0, 6.293, 0.0], [-9.083, -3.146, 0.0], [0.0, 0.0, 25.685]], "symbols": ["Hf", "S", "S", "Hf", "S", "S", "Hf", "S", "S", "Hf", "S", "S", "Hf", "S", "S", "Mo", "Mo", "Mo", "Mo", "Mo", "Mo", "Mo", "Mo", "Mo", "Mo", "Mo", "Mo", "Mo", "Mo", "Mo", "Mo", "Mo", "Mo", "Mo", "Mo", "Mo", "Mo", "Mo", "Mo", "Mo", "Mo", "Mo", "Mo", "Mo", "Mo", "Mo", "Mo"], "positions_A": [[-7.621, 0.644, 16.373], [-7.547, 2.556, 18.04], [-5.435, 1.54, 15.36], [-4.071, 0.544, 17.238], [-4.3, 2.727, 18.392], [-2.274, 1.656, 15.844], [-6.007, 3.795, 16.37], [-6.08, 5.701, 18.043], [-3.787, 4.762, 15.565], [-0.473, 0.541, 17.232], [-0.242, 2.722, 18.393], [0.889, 1.542, 15.354], [-2.268, 3.68, 17.404], [-2.272, 5.836, 18.715], [-0.757, 4.759, 15.563], [-6.738, -1.615, 13.451], [-4.538, -0.021, 13.543], [-6.884, 1.535, 13.45], [-0.004, -0.023, 13.54], [-2.274, 1.592, 13.412], [-4.577, 3.204, 13.541], [0.04, 3.204, 13.543], [-2.272, 4.708, 13.513], [-6.812, 3.146, 11.342], [-4.542, -1.573, 11.342], [-6.812, 0.0, 11.342], [-9.083, 1.573, 11.342], [-2.271, 0.0, 11.342], [-4.542, 1.573, 11.342], [-9.083, -1.573, 11.342], [-2.271, 3.146, 11.342], [-6.812, 1.573, 9.121], [-4.542, 3.146, 9.121], [-6.812, -1.573, 9.121], [-9.083, 0.0, 9.121], [-2.271, 4.72, 9.121], [-4.542, 0.0, 9.121], [-9.083, -3.146, 9.121], [-2.271, 1.573, 9.121], [-6.812, 0.0, 7.033], [-4.542, 1.573, 7.033], [-6.812, 3.146, 7.033], [-9.083, -1.573, 7.033], [-2.271, 3.146, 7.033], [-4.542, -1.573, 7.033], [-9.083, 1.573, 7.033], [-2.271, 0.0, 7.033]]}}, {"contact_thickness": "5 planes", "contact_strains": [0.0215, 0.0009], "area_A2": 57.16, "weight": 0.5, "values": {"electron_barrier_eV": 0.441, "hole_barrier_eV": 1.612, "work_function_of_slab_underside_eV": 4.637, "vacuum_level_change_on_adding_sheet_eV": 0.244, "rigid_work_of_separation_J_per_m2": 2.243, "spacing_between_outer_planes_A": 2.043}, "largest_force_eV_per_A": 0.02, "structure_from_learned_potential": {"cell_A": [[0.0, 6.293, 0.0], [-9.083, -3.146, 0.0], [0.0, 0.0, 27.913]], "symbols": ["Hf", "S", "S", "Hf", "S", "S", "Hf", "S", "S", "Hf", "S", "S", "Hf", "S", "S", "Mo", "Mo", "Mo", "Mo", "Mo", "Mo", "Mo", "Mo", "Mo", "Mo", "Mo", "Mo", "Mo", "Mo", "Mo", "Mo", "Mo", "Mo", "Mo", "Mo", "Mo", "Mo", "Mo", "Mo", "Mo", "Mo", "Mo", "Mo", "Mo", "Mo", "Mo", "Mo", "Mo", "Mo", "Mo", "Mo", "Mo", "Mo", "Mo", "Mo"], "positions_A": [[-13.626, 2.07, 19.508], [-13.629, 4.192, 20.912], [-12.037, 3.177, 17.732], [-9.928, 2.137, 18.772], [-9.842, 4.089, 20.384], [-7.781, 3.058, 17.612], [-11.83, 5.22, 19.453], [-11.621, 7.413, 20.632], [-10.388, 6.199, 17.614], [-6.337, 2.069, 19.438], [-6.546, 4.262, 20.626], [-4.537, 3.163, 18.041], [-8.237, 5.287, 18.775], [-8.323, 7.238, 20.384], [-6.128, 6.318, 17.729], [-6.87, -1.515, 15.771], [-4.54, -0.024, 15.736], [-6.809, 1.598, 15.754], [-0.061, -0.004, 15.668], [-2.28, 1.594, 15.75], [-4.542, 3.143, 15.645], [0.061, 3.143, 15.67], [-2.213, 4.776, 15.773], [-6.812, 3.146, 13.567], [-4.542, -1.573, 13.567], [-6.812, 0.0, 13.567], [-9.083, 1.573, 13.567], [-2.271, 0.0, 13.567], [-4.542, 1.573, 13.567], [-9.083, -1.573, 13.567], [-2.271, 3.146, 13.567], [-6.812, 1.573, 11.337], [-4.542, 3.146, 11.337], [-6.812, -1.573, 11.337], [-9.083, 0.0, 11.337], [-2.271, 4.72, 11.337], [-4.542, 0.0, 11.337], [-9.083, -3.146, 11.337], [-2.271, 1.573, 11.337], [-6.812, 0.0, 9.095], [-4.542, 1.573, 9.095], [-6.812, 3.146, 9.095], [-9.083, -1.573, 9.095], [-2.271, 3.146, 9.095], [-4.542, -1.573, 9.095], [-9.083, 1.573, 9.095], [-2.271, 0.0, 9.095], [-6.812, -1.573, 7.0], [-4.542, 0.0, 7.0], [-6.812, 1.573, 7.0], [-9.083, -3.146, 7.0], [-2.271, 1.573, 7.0], [-4.542, 3.146, 7.0], [-9.083, 0.0, 7.0], [-2.271, 4.72, 7.0]]}, "structure_after_dft": {"cell_A": [[0.0, 6.293, 0.0], [-9.083, -3.146, 0.0], [0.0, 0.0, 27.913]], "symbols": ["Hf", "S", "S", "Hf", "S", "S", "Hf", "S", "S", "Hf", "S", "S", "Hf", "S", "S", "Mo", "Mo", "Mo", "Mo", "Mo", "Mo", "Mo", "Mo", "Mo", "Mo", "Mo", "Mo", "Mo", "Mo", "Mo", "Mo", "Mo", "Mo", "Mo", "Mo", "Mo", "Mo", "Mo", "Mo", "Mo", "Mo", "Mo", "Mo", "Mo", "Mo", "Mo", "Mo", "Mo", "Mo", "Mo", "Mo", "Mo", "Mo", "Mo", "Mo"], "positions_A": [[-13.623, 2.115, 19.616], [-13.624, 4.271, 20.931], [-12.111, 3.195, 17.778], [-9.89, 2.23, 18.579], [-9.814, 4.138, 20.246], [-7.705, 3.125, 17.572], [-11.828, 5.268, 19.448], [-11.592, 7.454, 20.601], [-10.461, 6.269, 17.574], [-6.334, 2.122, 19.449], [-6.572, 4.307, 20.601], [-4.541, 3.236, 18.053], [-8.275, 5.38, 18.58], [-8.349, 7.285, 20.247], [-6.052, 6.342, 17.776], [-6.836, -1.537, 15.744], [-4.54, -0.0, 15.715], [-6.813, 1.54, 15.762], [-0.074, -0.014, 15.657], [-2.272, 1.54, 15.762], [-4.541, 3.168, 15.62], [0.075, 3.129, 15.659], [-2.249, 4.755, 15.743], [-6.812, 3.146, 13.559], [-4.542, -1.573, 13.559], [-6.812, 0.0, 13.559], [-9.083, 1.573, 13.559], [-2.271, 0.0, 13.559], [-4.542, 1.573, 13.559], [-9.083, -1.573, 13.559], [-2.271, 3.146, 13.559], [-6.812, 1.573, 11.351], [-4.542, 3.146, 11.351], [-6.812, -1.573, 11.351], [-9.083, 0.0, 11.351], [-2.271, 4.72, 11.351], [-4.542, 0.0, 11.351], [-9.083, -3.146, 11.351], [-2.271, 1.573, 11.351], [-6.812, 0.0, 9.133], [-4.542, 1.573, 9.133], [-6.812, 3.146, 9.133], [-9.083, -1.573, 9.133], [-2.271, 3.146, 9.133], [-4.542, -1.573, 9.133], [-9.083, 1.573, 9.133], [-2.271, 0.0, 9.133], [-6.812, -1.573, 7.049], [-4.542, 0.0, 7.049], [-6.812, 1.573, 7.049], [-9.083, -3.146, 7.049], [-2.271, 1.573, 7.049], [-4.542, 3.146, 7.049], [-9.083, 0.0, 7.049], [-2.271, 4.72, 7.049]]}}], "notes_on_the_results": {"notes": ["a bond in the sheet has changed by over 10%, so the barriers only say where the free sheet's edges would lie"]}, "run_times": ["starting structure from the learned potential PET-MAD, 2 runs (47 to 55 atoms): 37 to 40 s each on 16 vCPUs (Intel Xeon).", "r²SCAN+rVV10 relaxation in our DFT code, 2 runs (47 to 55 atoms): 315 to 403 s each on 16 vCPUs (AMD EPYC).", "r²SCAN+rVV10 single point in our DFT code, 2 runs (47 to 55 atoms): 129 to 169 s each on 16 vCPUs (AMD EPYC).", "r²SCAN+rVV10 single points on the whole and its two parts in our DFT code, 2 runs (47 to 55 atoms): 126 to 145 s each on 16 vCPUs (AMD EPYC)."]}